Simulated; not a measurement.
{"formula": "La2Ir3Ga5", "space_group": "Ibam", "property": "Bader charges", "method": {"name": "r²SCAN, with Bader's analysis of the density", "program": "our DFT code", "known_error": "In our tests on over 100 crystals, our DFT code's and VASP's mean charges of an element differed by 0.01 e in the median, and by about 0.3 e at most, in perchlorates, where our DFT code's match a calculation with all the electrons."}, "notes": ["Sites are numbered by element in the order of the structure's list, and are given only where an element's atoms differ by 0.05 e or more.", "A Bader charge is not an oxidation state: in a salt it's usually smaller, and in an alloy it also counts how the atoms share the space.", "Our own script averages the atoms' charges, and gives any maximum of the density on a bond between two like atoms of a non-metal or metalloid to those atoms.", "Electrons between the atoms, as in an electride, count as an atom's unless the density has a maximum there.", "The values leave out spin–orbit coupling."], "structure": {"cell": {"a": 10.206, "b": 12.706, "c": 5.844}, "sites": [["La", "8j", 0.228, 0.3643, 0], ["Ir", "4a", 0, 0, 0.25], ["Ir", "8j", 0.1009, 0.6455, 0], ["Ga", "4b", 0.5, 0, 0.25], ["Ga", "8g", 0, 0.2106, 0.25], ["Ga", "8j", 0.1635, 0.0936, 0]], "relaxed_in": "r²SCAN", "starting_structure": "a calculated one from the Alexandria database"}, "values": {"mean_charges_e": {"La": 1.58, "Ir": -1.33, "Ga": 0.17}, "charges_of_unlike_sites_e": {"Ir1": -1.1, "Ir2": -1.44, "Ga1": 0.32, "Ga2": 0.14, "Ga3": 0.12}, "mean_basin_volumes_Å3": {"La": 20.8, "Ir": 23.7, "Ga": 15.3}}, "ground_state": {"method": "r²SCAN", "program": "our DFT code", "energy_above_hull_meV_per_atom": 0, "magnetic_order": "none"}, "run_times": {"this_property": ["Our DFT code, r²SCAN single point with Bader charges (20 atoms, 288 k-points): 30 s on 16 vCPUs (AMD EPYC)."]}}